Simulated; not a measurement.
{"formula": "Y4PdGa12", "space_group": "Im-3m", "property": "electric field gradients and quadrupole couplings", "method": {"name": "r²SCAN", "program": "dft", "known_error": "In our tests on 74 crystals, 83 quadrupole couplings of various elements lay typically 10% from the measured ones, and within 25% four times in five, though small ones can be far off."}, "caution": "Some of these results are doubtful; see the notes after them.", "values": {"sites": null}, "structure": {"cell": {"a": 8.581}, "sites": [["Y", "8c", 0.25, 0.25, 0.25], ["Pd", "2a", 0, 0, 0], ["Ga", "12d", 0.25, 0, 0.5], ["Ga", "12e", 0.2977, 0, 0]], "relaxed_in": "r²SCAN", "starting_structure": "a calculated one from the Materials Project"}, "ground_state": {"method": "r²SCAN", "program": "dft", "energy_above_hull_meV_per_atom": 0, "magnetic_order": "none"}, "notes_on_the_results": {"notes": ["The gradients are for atoms at rest. Vzz is the tensor's principal value of largest size, in 10²¹ V/m², and η its asymmetry. C_Q is the size of eQVzz/h, for ⁶⁹Ga, which has spin 3/2 and Q = +171 mb (Stone, IAEA, INDC(NDS)-0833, 2021). A site's number counts its element's sites in the structure's order. None is given as a value, since a gradient at Ga didn't settle.", "At Ga1, Vzz = +5.95 along ⟨100⟩ and η = 0, so ⁶⁹Ga has C_Q = 24.6 MHz and its NQR line at 12.3 MHz.", "The gradient at Ga2 didn't settle, since its Vzz of about +0.39 changes by 0.24 on a coarser mesh of k-points.", "By Löwdin's projections, Ga1's p orbital along the axis of Vzz holds 0.59 electrons, and the two across it 0.75 each on average. These counts move charge from anions to cations, so they compare only between sites with like neighbours, and to about 0.03 electron. In our tests an imbalance of under 0.2 electron followed the gradient poorly.", "Vzz at other sites: Y +4.16, Pd 0 by symmetry.", "At another element's site that isn't called unsure, a coarser mesh of k-points may change the gradient by up to a quarter, or by 0.04 × 10²¹ V/m² where it is small."]}, "run_times": {"this_property": ["r²SCAN single point with electric field gradients (17 atoms, 9×9×9 k-mesh): 8 s on 16 vCPUs (AMD EPYC).", "r²SCAN single point with electric field gradients (17 atoms, 7×7×7 k-mesh): 17 s on 4 vCPUs (AMD EPYC).", "r²SCAN single point (17 atoms, 7×7×7 k-mesh): 24 s on 4 vCPUs (AMD EPYC).", "Together these used 4.9 vCPU-minutes."]}}